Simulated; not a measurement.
{"formula": "SrSnOSe", "space_group": "Pnma", "property": "band gap under pressure", "method": {"name": "r²SCAN+rVV10, from cells of slightly less and more volume with the shape and atoms relaxed, at 0 K", "program": "dft", "known_error": "In our tests of r²SCAN on nine mostly stiff crystals without moments, the gap's dE/d ln V was on average 1.0 eV from the measured one and its dE/dP 7 meV per GPa, though a soft crystal's error per GPa can be many times that."}, "notes": ["Its molecules, chains or layers are only weakly bound to one another, so the modulus, and any slope per GPa, is rough.", "The slopes leave out spin–orbit coupling, which can change them.", "The remaining notes are on the crystal's structure and ground state.", "The gap in r²SCAN+rVV10 is typically 20 to 30% too narrow, by our tests."], "caution": "Some of these results are doubtful; see the notes after them.", "structure": {"cell": {"a": 7.417, "b": 3.99, "c": 12.97}, "sites": [["Sr", "4c", 0.1883, 0.25, 0.0623], ["Sn", "4c", 0.1815, 0.25, 0.7917], ["O", "4c", 0.4944, 0.25, 0.5951], ["Se", "4c", 0.123, 0.25, 0.3866]], "relaxed_in": "r²SCAN+rVV10", "starting_structure": "a calculated one from the Open Quantum Materials Database"}, "values": {"gap_slope_with_pressure_meV_per_GPa": null, "gap_slope_with_log_volume_eV": null, "least_direct_gap_slope_with_log_volume_eV": null, "hydrostatic_bulk_modulus_GPa": 19.7}, "ground_state": {"method": "r²SCAN+rVV10", "program": "dft", "energy_above_hull_meV_per_atom": 116, "band_gap_eV": 1.75, "band_gap_with_spin_orbit_eV": 1.71, "magnetic_order": "none"}, "notes_on_the_results": {"notes": ["With 2% less and more volume (steps of 0.02 in ln V), and the shape and atoms relaxed, the pressure changes by +0.37 and −0.42 GPa, which is a bulk modulus of 19.7 GPa. Each 1% of volume changes a by −0.15%, b by −0.09% and c by 1.24%.", "The r²SCAN+rVV10 gap changes by +77 meV when squeezed and by −9 meV when stretched. Those make no single slope. The squeezed side alone gives a dE/d ln V of −3.87 eV and the stretched side −0.45, and neither counts as a result.", "The least direct gap changes by +77 meV when squeezed and by −9 meV when stretched. Those make no single slope. The squeezed side alone gives a dE/d ln V of −3.87 eV and the stretched side −0.45, and neither counts as a result.", "Its elastic constants give a hydrostatic bulk modulus of 21.3 GPa instead, so the modulus and any slopes are rough."]}, "run_times": {"this_property": ["r²SCAN+rVV10 relaxation in a fixed cell, 8 runs (16 atoms, 112 k-points): from 15 s (3 steps) to 72 s (5 steps) on 16 vCPUs, summing to 3.9 min.", "r²SCAN+rVV10 single point with band energies, 3 runs (16 atoms, 24 k-points, bands at 39 k-points): 11 to 14 s each on 16 vCPUs, summing to 36 s.", "Together these used 72 vCPU-minutes."]}}